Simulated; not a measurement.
{"molecule": "GeMe3Et", "what": "The cross section and rate for the ionisation of ethyltrimethylgermane by electrons, with its polarisability, in the gas", "formula": "C5H14Ge", "ligands": {"Me": "methyl", "Et": "ethyl"}, "about": "Each species is calculated as one molecule in vacuum, in its lowest form found. Molecules are chosen to fill series, and some have never been made.", "series": ["The ions of MMe3Et, in the gas", "The ions of GeEtX3, in the gas", "The ions of GeMe3X, in the gas", "The ions of GeMeₙEt, in the gas", "The ions of GeMe₄₋ₙEtₙ, in the gas"], "method": {"structure": "The lowest form found of the neutral, a singlet, from starts that the learned potential OrbMol-v2 proposed. It was relaxed in ωB97X-D3(BJ), in PySCF.", "cross_section": "The binary-encounter-Bethe (BEB) model of Kim and Rudd (Phys. Rev. A 50, 3954), a formula with no fitted constant, on the binding and kinetic energies of Hartree–Fock orbitals from PySCF 2.15.1. Those are in def2-TZVP. The level with the largest share (97%) of the orbital that ωB97X-D3(BJ)'s ion lacks is moved to ωB97M-V's vertical ionisation energy, as is any that lies above that, and the others keep Hartree–Fock's energies, which are often too deep. The rates depend strongly on those levels, so they're rougher than the peak. It's the total over all the ions that a collision gives, but leaves out excitation followed by autoionisation. Orbitals of like energies are listed together. Atoms beyond Ne have that basis uncontracted, and SBKJC core potentials, after Huo and Kim (Chem. Phys. Lett. 319, 576). Ionisation from those cores is left out.", "on_G₀W₀'s_levels": "The same sum, on ωB97X-D3(BJ)'s orbitals in that basis, with their binding energies from PySCF's G₀W₀ (density-fitted, by analytic continuation), and with no level moved. Each estimates a band of the photoelectron spectrum, without spin–orbit coupling, though beyond about 20 eV a real band often breaks up into satellites. Levels that DFT puts deeper than 40 eV only keep DFT's energies, and are marked so. A level's make-up is Löwdin's, in the free atoms' orbitals.", "dipole_and_polarisability": "ωB97M-V without its VV10 term, in PySCF, with all electrons in x2c-TZVPPall and diffuse functions. The polarisability is the electronic part alone, from the dipole in small static fields."}, "checks_against_measurements": ["On 13 measured peak cross sections of main-group molecules (etchants, CO2 and halides of Si, Ga, Ge and Sn), BEB on Hartree–Fock's levels is off by a mean of 1.54 Å² (20.6%), and it misses the limits that were set beforehand (20% in values, 50% in their differences, and 85% of those with the right sign). Its mean signed error is -9.8%, and its largest is 3.71 Å². Its differences between related molecules are 38% off, and 10 of the 11 that are clearly not zero have the right sign. On those 13, BEB on G₀W₀'s levels is off by 22.7%, and misses the limits too. On 7 more (alcohols, oxides of nitrogen and C2H2), which are too few to judge, the two are off by 12.5% and 20.6%, or 16.1% and 19.5% with a rough value for SiMe4.", "The rates, and the cross sections away from the peak, aren't checked.", "On 240 measured photoelectron bands up to 20 eV, of 50 small closed-shell molecules with no metal (matched in order), G₀W₀ is off by a mean of 0.24 eV (1.6%) and at most 1.0 eV, which passes the limit of 3% that was set beforehand. On 58 measured first bands of closed shells, many with heavy atoms, G₀W₀ is off by a mean of 0.15 eV (1.3%) and at most 0.5 eV, which passes the limit of 3% that was set beforehand. Radicals' aren't checked.", "On 16 measured polarisabilities (of hydrides, halides, three metallocenes and OsO4), ωB97M-V is off by a mean of 0.31 Å³ (3.6%), which passes the limit of 6% that was set beforehand, as do its trends. It had no case like this one, so this counts as unchecked."], "vertical_ionisation_energy_eV": {"ωB97M-V": 9.61, "PBE0-D3(BJ)": 9.39, "r²SCAN-D4": 9.23, "B2GP-PLYP-D3(BJ)": 9.59, "CCSD(T)": 9.74}, "Hartree–Fock_orbitals_[binding_eV,kinetic_eV,electrons]": [[10.5, 28.7, 2, "moved to the ionisation energy"], [11.0, 27.6, 4], [13.2, 27.6, 2], [13.8, 30.9, 2], [14.5, 26.2, 6], [14.9, 25.0, 4], [15.1, 24.3, 2], [15.6, 23.1, 2], [16.3, 23.5, 2], [17.4, 20.2, 2], [22.6, 32.6, 2], [24.8, 32.8, 4], [25.9, 29.4, 2], [27.6, 32.6, 2], [304.9, 435.9, 10]], "BEB_cross_section_Å²": {"10 eV": 0.0585, "12 eV": 0.595, "15 eV": 2.01, "20 eV": 6.25, "30 eV": 12.2, "50 eV": 17.0, "70 eV": 17.9, "100 eV": 17.2, "200 eV": 13.4, "500 eV": 7.71, "1000 eV": 4.64}, "its_peak": {"eV": 71, "Å²": 17.9}, "BEB_rate_coefficient_for_Maxwellian_electrons_m³_per_s": {"kT = 2 eV": {"value": 3.6e-16, "with_the_methods'_highest_and_lowest_ionisation_energies": [3.4e-16, 4e-16]}, "kT = 3 eV": {"value": 3.1e-15, "with_the_methods'_highest_and_lowest_ionisation_energies": [3.1e-15, 3.3e-15]}, "kT = 5 eV": {"value": 2.2e-14, "with_the_methods'_highest_and_lowest_ionisation_energies": [2.2e-14, 2.3e-14]}, "kT = 10 eV": {"value": 1.2e-13, "with_the_methods'_highest_and_lowest_ionisation_energies": [1.2e-13, 1.2e-13]}}, "on_G₀W₀'s_levels": {"G₀W₀_levels_[binding_eV,kinetic_eV,electrons,make-up]": [[9.9, 29.4, 2, "64% C 2p"], [10.4, 28.4, 4, "68% C 2p"], [12.5, 28.2, 2, "52% C 2p, 46% H 1s"], [12.9, 31.3, 2, "72% C 2p, 25% H 1s"], [13.7, 26.9, 6, "59% C 2p, 38% H 1s"], [14.1, 25.4, 4, "60% C 2p, 34% H 1s"], [14.2, 24.6, 2, "60% C 2p, 33% H 1s"], [14.6, 23.3, 2, "61% C 2p, 28% H 1s"], [15.2, 23.8, 2, "64% C 2p, 30% H 1s"], [16.1, 21.0, 2, "57% C 2p, 23% Ge 4s"], [20.1, 33.4, 2, "38% C 2s, 35% H 1s"], [21.9, 33.7, 4, "51% C 2s, 38% H 1s"], [22.7, 29.9, 2, "49% C 2s, 33% H 1s"], [24.0, 32.6, 2, "58% C 2s, 28% H 1s"], [279.0, 435.5, 10, "99% C 1s", "DFT's"]], "BEB_cross_section_Å²": {"10 eV": 0.00711, "12 eV": 0.704, "15 eV": 2.67, "20 eV": 7.46, "30 eV": 14.1, "50 eV": 19.0, "70 eV": 19.8, "100 eV": 18.9, "200 eV": 14.6, "500 eV": 8.33, "1000 eV": 5.0}, "its_peak": {"eV": 68, "Å²": 19.8}, "BEB_rate_coefficient_for_Maxwellian_electrons_m³_per_s": {"kT = 2 eV": 4.3e-16, "kT = 3 eV": 3.8e-15, "kT = 5 eV": 2.6e-14, "kT = 10 eV": 1.4e-13}, "agreement": "Its first level, at 9.95 eV, is 3% above ωB97M-V's vertical ionisation energy without its spin–orbit shift. Its peak is 11% above that on Hartree–Fock's levels, and its rate at kT = 3 eV is 21% above theirs."}, "in_ωB97M-V": {"dipole_moment_D": 0.1, "mean_polarisability_Å³": 14.1}, "atoms_in_ωB97X-D3(BJ)_Å": "Ge 0.000 0.000 0.000; C 1.137 0.256 -1.570; H 0.583 0.040 -2.496; H 2.009 -0.414 -1.529; H 1.503 1.293 -1.622; C 1.038 0.341 1.620; H 1.422 1.373 1.627; H 0.417 0.200 2.518; H 1.896 -0.345 1.685; C -0.662 -1.840 0.024; H -1.324 -2.005 0.887; H 0.176 -2.551 0.092; H -1.227 -2.067 -0.893; C -2.387 1.051 -1.324; C -1.515 1.240 -0.079; H -1.806 1.203 -2.249; H -2.808 0.033 -1.369; H -3.233 1.757 -1.349; H -2.115 1.107 0.837; H -1.117 2.269 -0.039", "run_times": ["ωB97X-D3(BJ) relaxations of a neutral species, with its vibrations, and its single points in four functionals and with spin–orbit coupling, and its ions at that structure, its Hartree–Fock orbitals and its dipole in small fields, in PySCF (20 atoms): 523 s on 8 vCPUs (AMD EPYC).", "ωB97X-D3(BJ) single points of a neutral and its cation, with the neutral's Hartree–Fock orbitals and G0W0 levels, in PySCF (20 atoms): 131 s on 8 vCPUs (AMD EPYC)."]}